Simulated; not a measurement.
{"formula": "UO2Cl2", "space_group": "Pnma", "property": "lattice thermal conductivity", "of": {"temperature_K": 600}, "method": {"name": "the phonons' Boltzmann equation with three-phonon, four-phonon and isotope scattering, and wave-like tunnelling between branches, on forces from r²SCAN", "program": "The DFT code, phono3py 4.13 and FourPhonon 1.3, with our own scripts for the force constants", "known_error": "In our tests near 300 K, some in PBEsol, crystals that were too anharmonic for this method or had imaginary modes came out at 0.3 to 4 times the measured value."}, "notes": ["An element's sites are numbered in the order in which the structure lists them.", "Wavevectors q are in the reciprocal axes of the conventional cell.", "The vibrations are calculated without spin–orbit coupling, which can shift them with such heavy atoms.", "The remaining notes are on the crystal's structure and ground state.", "Where empty 5f levels set the gap, that in r²SCAN can be far narrower than a hybrid functional's, and we haven't tested it against measurement.", "With spin–orbit coupling a gap in r²SCAN is usually too narrow, so it needn't be nearer the real one than the gap without."], "caution": "Some of these results are doubtful; see the notes after them.", "values": {"conductivity_W_per_m_K": null}, "structure": {"cell": {"a": 5.792, "b": 8.471, "c": 8.79}, "sites": [["U", "4c", 0.0665, 0.25, 0.0699], ["O", "4c", 0.2999, 0.25, 0.9449], ["O", "4c", 0.3334, 0.25, 0.2908], ["Cl", "8d", 0.1824, 0.558, 0.1256]], "relaxed_in": "r²SCAN", "starting_structure": "a measured one from the Crystallography Open Database"}, "ground_state": {"method": "r²SCAN", "program": "dft", "energy_above_hull_meV_per_atom": 0, "magnetic_order": "none"}, "notes_on_the_results": {"notes": ["The conductivity isn't settled, since the calculation gives its phonons a mean width of 9.0% of their frequencies, which is too wide for the method, whose limit is 8%. That width may be the method's error, since the crystal has stiff bonds, with phonons up to 991 cm⁻¹, and where such bonds swing, as in a molecular ion, this method can overstate four-phonon scattering. Without four-phonon scattering, whose calculated rates are unsure once they are so high, the mean width would be 4.0%. The fitted force constants give no imaginary phonon.", "The solution itself came to 0.78 W/(m K), as a mean over directions. That and the figures below may be far off, and count as no values. In our tests, crystals that were too anharmonic mostly came out at 0.4 to 0.9 times their measured conductivities, but CuI at 4 times. The force constants were fitted to the forces in 70 randomly displaced supercells, with Born charges found by perturbation theory with r²SCAN.", "By direction, the solution came to 0.55 W/(m K) along a, 1.16 along b and 0.63 along c.", "The heat capacity is 1.82 MJ/(m³ K). In displacements as large as classical thermal motion's, the cubic forces are 22% of the harmonic ones. The strongest bonds set that figure, which says little of a loosely held atom. Over all the modes, most of which carry little heat, the phonons' widths are on average 9.0% of their frequencies, and would be 4.0% without four-phonon scattering. Four-phonon collisions make 36% of the scattering of those that carry the heat.", "Half of the heat is carried by phonons below 34 cm⁻¹, and nine tenths below 216, in a spectrum that reaches 991 and whose widest gap runs from 296 to 721. Half is carried by free paths of over 6.0 nm, in modes that hold 1.2% of the heat capacity. Half is carried by phonons that are faster than 1.7 km/s, and half by those that live longer than 3.5 ps. These medians follow whichever modes still carry the heat, so more scattering can raise them. Those figures are of the mean over directions. In the worst one, half of the heat is carried by modes that hold 0.76% of the heat capacity, and the carriers' velocities have a median component that way of 1.3 km/s, and their lifetimes a median of 3.3 ps. In the best, those are 0.87%, 1.6 km/s and 2.9 ps.", "By frequency, in steps of 100 cm⁻¹ from zero, the shares of the heat are 83, 5, 5, 0, 0, 0, 0 and 4%, with 2% above 800. By branch, counted from the lowest at each wavevector, the first 6 carry 22, 19, 20, 4, 3 and 6%, and the other 54 together 26%.", "These are the 8 modes with the largest shares of the heat on this mesh of 315 wavevectors, each with its number of equivalent wavevectors, its frequency, speed and lifetime, and their joint share: branch 2 at q = (0, 1/7, 0), ×2, 11 cm⁻¹, 2.0 km/s, 55 ps, 3.6%; branch 3 at q = (1/9, 1/7, 0), ×4, 27 cm⁻¹, 3.8 km/s, 6.4 ps, 3.1%; branch 3 at q = (0, 1/7, 0), ×2, 25 cm⁻¹, 4.2 km/s, 9.5 ps, 2.8%; branch 1 at q = (0, 0, 1/5), ×2, 15 cm⁻¹, 1.9 km/s, 29 ps, 2.6%; branch 3 at q = (1/9, 0, 0), ×2, 14 cm⁻¹, 2.1 km/s, 22 ps, 2.0%; branch 3 at q = (0, 1/7, 1/5), ×4, 32 cm⁻¹, 3.2 km/s, 4.9 ps, 1.9%; branch 3 at q = (1/9, 1/7, 1/5), ×8, 34 cm⁻¹, 2.6 km/s, 4.2 ps, 1.9%; branch 2 at q = (1/9, 0, 1/5), ×4, 17 cm⁻¹, 1.7 km/s, 17 ps, 1.8%. The modes nearest Γ also stand for the longer waves that the mesh misses, so their shares, and those of the lowest frequencies, depend on the mesh. The four-phonon rates are sampled at random, so the lifetime and share of a mode that is scattered mostly that way can be far off.", "It would be 70% higher without four-phonon scattering, 1% higher with one isotope of each element, and the same by relaxation times, which treat every collision as resisting the flow. Tunnelling between modes gives 32% of it, or 0.25 W/(m K), which is left out of the shares of the heat above. Our own correction for the longest sound waves, which phono3py's mesh samples poorly, gives 9% of the conductivity. In grains of 100 nm, whose walls scatter every phonon, it is 0.71 W/(m K), or 91% as much. That includes 0.25 W/(m K) of tunnelling, which was calculated again with the walls' scattering added to the modes' widths. Of the heat in those grains, tunnelling aside, half is carried below 37 cm⁻¹ and nine tenths below 231, and the lowest three branches carry 55%. With tunnelling, the conductivity within such a grain is 0.51 W/(m K) along a, 1.05 along b and 0.58 along c. Tunnelling isn't calculated again for the mean values without four-phonon scattering and with one isotope of each element, but is held at 0.25 W/(m K).", "By the fitted force constants, the lowest optical mode at Γ is 35 cm⁻¹, with 57% of its kinetic energy on Cl, 27% on O (15% on O2 and 12% on O1) and 16% on U; and the lowest mode of the waves that double the cell, at q = (0, 1/2, 0), is 29 cm⁻¹, moving the atoms mostly along a, with 70% of its kinetic energy on U, 20% on Cl and 10% on O. Under 40 cm⁻¹ the fit can be off by tens of cm⁻¹, and can hide a weak instability. A mode can be low because its atoms are heavy, so these shares needn't show which atom is held most loosely.", "At 600 K its phonons are strongly damped. Heat then also shifts their frequencies, which is left out, and can change the value by a third or more. The widths and the four-phonon share may be too high, and the conductivity too low, since the crystal has stiff bonds, with phonons up to 991 cm⁻¹, and where such bonds swing, as in a molecular ion, this method can overstate four-phonon scattering.", "A separate calculation of its harmonic spectrum, by frozen waves, found no imaginary mode at its own wavevectors."]}, "run_times": {"this_property": ["Drawing of randomly displaced supercells: 2 s on 4 vCPUs (AMD EPYC).", "r²SCAN single point, 68 runs: from 7 s (60 atoms, 4 k-points) to 37 s (100 atoms, 4 k-points) on 16 vCPUs (AMD EPYC), summing to 21 min.", "r²SCAN single point, 6 runs: from 24 s (60 atoms, 3 k-points) to 43 s (100 atoms, 1 k-point) on 4 vCPUs (AMD EPYC), summing to 3.2 min.", "r²SCAN DFPT permittivity and Born charges with their ground state (20 atoms, 54 k-points, 96-point k-mesh for the field's response in a reduced basis): 7.9 min on 16 vCPUs (AMD EPYC).", "phono3py and FourPhonon, phonon Boltzmann transport with three-phonon scattering and randomly sampled four-phonon processes, after a fit of force constants to given forces (20 atoms, 315 three-phonon q-points): 4.8 min on 16 vCPUs (AMD EPYC).", "Together these used 9.2 vCPU-hours."]}}